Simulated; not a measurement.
{"material": "amorphous Ba₀.₅Zr₀.₅O₁.₂₉N₀.₁₄ on 4H-SiC", "family": "amorphous insulators on GaN and silicon carbide", "design": {"channel": "4H-SiC", "host": "Zr", "guest": "Ba", "share": 0.5, "nitrogen": 0.1}, "what": "one periodic stack of amorphous Ba₀.₅Zr₀.₅O₁.₂₉N₀.₁₄ and 4H-SiC(0001), with two interfaces", "formula": "Ba18Zr18C120H24N6O57Si120", "method": "Quenched from the melt with the learned potential PET-MAD, and partly relaxed in r²SCAN with the channel's inner planes held. The barriers use this stack's line-up, HSE06 edges for the channel, and dielectric-dependent PBE0 edges for the vibrating glass. The channel is two mirrored halves, whose backs are capped with hydrogen and face each other across a gap.", "check_against_measurements": {"summary": "Barriers for holes were compared with 18 photoemission values from three groups, mostly of simple oxides on GaN. A change of insulator within one group's values was 0.63 eV off, against 1.03 eV for predicting no change, but among the metal oxides alone it was hardly better than predicting no change. Barriers for electrons failed the same check (1.6 eV off, no better than no change), and oxynitrides, the interface's own dipole and the other properties are unchecked.", "properties": {"barrier for holes": {"bar": "missed, with an error in a change of 0.63 eV, where 0.5 was allowed and predicting no change gives 1.03", "least_change_taken_as_resolved": "0.65 eV"}}, "failed": {"barrier for electrons": "an error in a change of 1.63 eV, against a bar of 0.50 and 1.60 for predicting no change"}}, "known_limit": "Against 12 measured cases on GaN and SiC, ten of this method's conduction edges were within about 0.8 eV, as often high as low. MgO's was about 3 eV too low, and that of an oxide of Al and Ti 1.5 eV too high. So a change in the barrier for electrons between insulators was no better than predicting none.", "caveats": ["By our own rule, a cell is partly crystallised if its cations' strongest Bragg peak is over half a perfect crystal's. Glassy ones have 0.15 to 0.4 of it, and some lie between.", "The hybrid's gaps of these glasses can miss those of real films by about 2 eV either way. Silica's is 9.9 eV against a measured 8.9 (Afanas'ev and Stesmans, 2000), and MgO's barriers on GaN are 2.3 eV for holes and 0.1 for electrons, against a measured 1.2 and 2.8 (Supardan and colleagues, 2019)."], "quench_ps": 13.8, "partly_crystallised": false, "strongest_bragg_peak_of_the_cations": 0.286, "barriers_ev": {"electrons": 0.845, "holes": 0.493}, "r2scan_gap_at_one_k_point_ev": 0.635, "largest_force_left_ev_angstrom": 0.157, "structure_from_learned_potential": {"lattice_angstrom": [[9.228, 5.328, 0.0], [-9.228, 5.328, 0.0], [0.0, 0.0, 48.003]], "sites_fractional": [["Si", 0.0021, 0.5025, 0.5728], ["Si", 0.1697, 0.8363, 0.5719], ["Si", 0.0078, 0.0014, 0.5729], ["Si", 0.169, 0.3324, 0.5733], ["Si", 0.3291, 0.6642, 0.5719], ["Si", 0.3356, 0.1661, 0.5732], ["Si", 0.4964, 0.5049, 0.5715], ["Si", 0.6662, 0.8337, 0.5618], ["Si", 0.4989, 0.9987, 0.5709], ["Si", 0.6668, 0.3345, 0.5632], ["Si", 0.8342, 0.6735, 0.5732], ["Si", 0.8343, 0.1672, 0.5725], ["C", 0.1661, 0.6672, 0.5581], ["C", 0.3351, 0.0014, 0.5577], ["C", 0.1705, 0.1692, 0.5583], ["C", 0.3307, 0.4998, 0.558], ["C", 0.4973, 0.8315, 0.5574], ["C", 0.5003, 0.3376, 0.5585], ["C", 0.6659, 0.6659, 0.5573], ["C", 0.8355, 0.0011, 0.5582], ["C", 0.6674, 0.1666, 0.5578], ["C", 0.8348, 0.5035, 0.559], ["C", 0.0012, 0.8331, 0.5583], ["C", 0.0011, 0.334, 0.5595], ["Si", 0.1663, 0.6664, 0.519], ["Si", 0.3326, 0.0002, 0.5188], ["Si", 0.1675, 0.1669, 0.5193], ["Si", 0.3318, 0.4992, 0.5188], ["Si", 0.4979, 0.8323, 0.5176], ["Si", 0.4985, 0.3336, 0.5182], ["Si", 0.6667, 0.6658, 0.5177], ["Si", 0.8354, 0.0013, 0.518], ["Si", 0.6668, 0.1663, 0.5178], ["Si", 0.835, 0.5018, 0.5183], ["Si", 0.0008, 0.8336, 0.5192], ["Si", 0.0011, 0.3338, 0.5195], ["C", 0.1667, 0.5, 0.5054], ["C", 0.3333, 0.8333, 0.5054], ["C", 0.1667, 1.0, 0.5054], ["C", 0.3333, 0.3333, 0.5054], ["C", 0.5, 0.6667, 0.5054], ["C", 0.5, 0.1667, 0.5054], ["C", 0.6667, 0.5, 0.5054], ["C", 0.8333, 0.8333, 0.5054], ["C", 0.6667, 1.0, 0.5054], ["C", 0.8333, 0.3333, 0.5054], ["C", 0.0, 0.6667, 0.5054], ["C", 0.0, 0.1667, 0.5054], ["Si", 0.1667, 0.5, 0.466], ["Si", 0.3333, 0.8333, 0.466], ["Si", 0.1667, 1.0, 0.466], ["Si", 0.3333, 0.3333, 0.466], ["Si", 0.5, 0.6667, 0.466], ["Si", 0.5, 0.1667, 0.466], ["Si", 0.6667, 0.5, 0.466], ["Si", 0.8333, 0.8333, 0.466], ["Si", 0.6667, 1.0, 0.466], ["Si", 0.8333, 0.3333, 0.466], ["Si", 0.0, 0.6667, 0.466], ["Si", 0.0, 0.1667, 0.466], ["C", 0.1667, 0.6667, 0.4528], ["C", 0.3333, 0.0, 0.4528], ["C", 0.1667, 0.1667, 0.4528], ["C", 0.3333, 0.5, 0.4528], ["C", 0.5, 0.8333, 0.4528], ["C", 0.5, 0.3333, 0.4528], ["C", 0.6667, 0.6667, 0.4528], ["C", 0.8333, 0.0, 0.4528], ["C", 0.6667, 0.1667, 0.4528], ["C", 0.8333, 0.5, 0.4528], ["C", 0.0, 0.8333, 0.4528], ["C", 0.0, 0.3333, 0.4528], ["Si", 0.1667, 0.6667, 0.4135], ["Si", 0.3333, 0.0, 0.4135], ["Si", 0.1667, 0.1667, 0.4135], ["Si", 0.3333, 0.5, 0.4135], ["Si", 0.5, 0.8333, 0.4135], ["Si", 0.5, 0.3333, 0.4135], ["Si", 0.6667, 0.6667, 0.4135], ["Si", 0.8333, 0.0, 0.4135], ["Si", 0.6667, 0.1667, 0.4135], ["Si", 0.8333, 0.5, 0.4135], ["Si", 0.0, 0.8333, 0.4135], ["Si", 0.0, 0.3333, 0.4135], ["C", 1.0, 0.5, 0.4005], ["C", 0.1667, 0.8333, 0.4005], ["C", 0.0, 0.0, 0.4005], ["C", 0.1667, 0.3333, 0.4005], ["C", 0.3333, 0.6667, 0.4005], ["C", 0.3333, 0.1667, 0.4005], ["C", 0.5, 0.5, 0.4005], ["C", 0.6667, 0.8333, 0.4005], ["C", 0.5, 1.0, 0.4005], ["C", 0.6667, 0.3333, 0.4005], ["C", 0.8333, 0.6667, 0.4005], ["C", 0.8333, 0.1667, 0.4005], ["Si", 1.0, 0.5, 0.3611], ["Si", 0.1667, 0.8333, 0.3611], ["Si", 0.0, 0.0, 0.3611], ["Si", 0.1667, 0.3333, 0.3611], ["Si", 0.3333, 0.6667, 0.3611], ["Si", 0.3333, 0.1667, 0.3611], ["Si", 0.5, 0.5, 0.3611], ["Si", 0.6667, 0.8333, 0.3611], ["Si", 0.5, 1.0, 0.3611], ["Si", 0.6667, 0.3333, 0.3611], ["Si", 0.8333, 0.6667, 0.3611], ["Si", 0.8333, 0.1667, 0.3611], ["C", 0.1667, 0.6667, 0.3479], ["C", 0.3333, 0.0, 0.3479], ["C", 0.1667, 0.1667, 0.3479], ["C", 0.3333, 0.5, 0.3479], ["C", 0.5, 0.8333, 0.3479], ["C", 0.5, 0.3333, 0.3479], ["C", 0.6667, 0.6667, 0.3479], ["C", 0.8333, 0.0, 0.3479], ["C", 0.6667, 0.1667, 0.3479], ["C", 0.8333, 0.5, 0.3479], ["C", 0.0, 0.8333, 0.3479], ["C", 0.0, 0.3333, 0.3479], ["H", 0.1667, 0.6667, 0.3257], ["H", 0.3333, 0.0, 0.3257], ["H", 0.1667, 0.1667, 0.3257], ["H", 0.3333, 0.5, 0.3257], ["H", 0.5, 0.8333, 0.3257], ["H", 0.5, 0.3333, 0.3257], ["H", 0.6667, 0.6667, 0.3257], ["H", 0.8333, 0.0, 0.3257], ["H", 0.6667, 0.1667, 0.3257], ["H", 0.8333, 0.5, 0.3257], ["H", 0.0, 0.8333, 0.3257], ["H", 0.0, 0.3333, 0.3257], ["Si", 0.0006, 0.5044, 0.9939], ["Si", 0.1661, 0.8357, 0.0008], ["Si", 0.002, 0.0062, 0.0021], ["Si", 0.1671, 0.3339, 0.9987], ["Si", 0.3375, 0.6686, 0.9987], ["Si", 0.3257, 0.1675, 0.002], ["Si", 0.4995, 0.5017, 0.0082], ["Si", 0.665, 0.8411, 0.9979], ["Si", 0.4949, 0.0009, 0.9984], ["Si", 0.6634, 0.339, 0.9976], ["Si", 0.8405, 0.6759, 0.9935], ["Si", 0.8346, 0.1726, 0.0074], ["C", 0.1682, 0.6675, 0.0117], ["C", 0.3335, 0.0034, 0.0136], ["C", 0.1645, 0.1718, 0.0149], ["C", 0.3311, 0.4999, 0.0134], ["C", 0.5002, 0.838, 0.0124], ["C", 0.4984, 0.3337, 0.0139], ["C", 0.6685, 0.6718, 0.0103], ["C", 0.8317, 0.0024, 0.0134], ["C", 0.6646, 0.1703, 0.0116], ["C", 0.8326, 0.505, 0.0099], ["C", 0.9979, 0.8355, 0.013], ["C", 0.003, 0.3387, 0.012], ["Si", 0.1664, 0.6666, 0.0513], ["Si", 0.333, 0.9995, 0.0526], ["Si", 0.1662, 0.1675, 0.0532], ["Si", 0.3319, 0.4998, 0.0532], ["Si", 0.4994, 0.8344, 0.0518], ["Si", 0.5002, 0.333, 0.0534], ["Si", 0.6684, 0.6682, 0.0521], ["Si", 0.8327, 0.9998, 0.0532], ["Si", 0.6658, 0.1674, 0.0525], ["Si", 0.8343, 0.5023, 0.0504], ["Si", 0.9993, 0.8323, 0.0521], ["Si", 0.0013, 0.3354, 0.0524], ["C", 0.1667, 0.5, 0.0655], ["C", 0.3333, 0.8333, 0.0655], ["C", 0.1667, 1.0, 0.0655], ["C", 0.3333, 0.3333, 0.0655], ["C", 0.5, 0.6667, 0.0655], ["C", 0.5, 0.1667, 0.0655], ["C", 0.6667, 0.5, 0.0655], ["C", 0.8333, 0.8333, 0.0655], ["C", 0.6667, 1.0, 0.0655], ["C", 0.8333, 0.3333, 0.0655], ["C", 0.0, 0.6667, 0.0655], ["C", 0.0, 0.1667, 0.0655], ["Si", 0.1667, 0.5, 0.1049], ["Si", 0.3333, 0.8333, 0.1049], ["Si", 0.1667, 1.0, 0.1049], ["Si", 0.3333, 0.3333, 0.1049], ["Si", 0.5, 0.6667, 0.1049], ["Si", 0.5, 0.1667, 0.1049], ["Si", 0.6667, 0.5, 0.1049], ["Si", 0.8333, 0.8333, 0.1049], ["Si", 0.6667, 1.0, 0.1049], ["Si", 0.8333, 0.3333, 0.1049], ["Si", 0.0, 0.6667, 0.1049], ["Si", 0.0, 0.1667, 0.1049], ["C", 0.1667, 0.6667, 0.118], ["C", 0.3333, 0.0, 0.118], ["C", 0.1667, 0.1667, 0.118], ["C", 0.3333, 0.5, 0.118], ["C", 0.5, 0.8333, 0.118], ["C", 0.5, 0.3333, 0.118], ["C", 0.6667, 0.6667, 0.118], ["C", 0.8333, 0.0, 0.118], ["C", 0.6667, 0.1667, 0.118], ["C", 0.8333, 0.5, 0.118], ["C", 0.0, 0.8333, 0.118], ["C", 0.0, 0.3333, 0.118], ["Si", 0.1667, 0.6667, 0.1574], ["Si", 0.3333, 0.0, 0.1574], ["Si", 0.1667, 0.1667, 0.1574], ["Si", 0.3333, 0.5, 0.1574], ["Si", 0.5, 0.8333, 0.1574], ["Si", 0.5, 0.3333, 0.1574], ["Si", 0.6667, 0.6667, 0.1574], ["Si", 0.8333, 0.0, 0.1574], ["Si", 0.6667, 0.1667, 0.1574], ["Si", 0.8333, 0.5, 0.1574], ["Si", 0.0, 0.8333, 0.1574], ["Si", 0.0, 0.3333, 0.1574], ["C", 1.0, 0.5, 0.1704], ["C", 0.1667, 0.8333, 0.1704], ["C", 0.0, 0.0, 0.1704], ["C", 0.1667, 0.3333, 0.1704], ["C", 0.3333, 0.6667, 0.1704], ["C", 0.3333, 0.1667, 0.1704], ["C", 0.5, 0.5, 0.1704], ["C", 0.6667, 0.8333, 0.1704], ["C", 0.5, 1.0, 0.1704], ["C", 0.6667, 0.3333, 0.1704], ["C", 0.8333, 0.6667, 0.1704], ["C", 0.8333, 0.1667, 0.1704], ["Si", 1.0, 0.5, 0.2098], ["Si", 0.1667, 0.8333, 0.2098], ["Si", 0.0, 0.0, 0.2098], ["Si", 0.1667, 0.3333, 0.2098], ["Si", 0.3333, 0.6667, 0.2098], ["Si", 0.3333, 0.1667, 0.2098], ["Si", 0.5, 0.5, 0.2098], ["Si", 0.6667, 0.8333, 0.2098], ["Si", 0.5, 1.0, 0.2098], ["Si", 0.6667, 0.3333, 0.2098], ["Si", 0.8333, 0.6667, 0.2098], ["Si", 0.8333, 0.1667, 0.2098], ["C", 0.1667, 0.6667, 0.2229], ["C", 0.3333, 0.0, 0.2229], ["C", 0.1667, 0.1667, 0.2229], ["C", 0.3333, 0.5, 0.2229], ["C", 0.5, 0.8333, 0.2229], ["C", 0.5, 0.3333, 0.2229], ["C", 0.6667, 0.6667, 0.2229], ["C", 0.8333, 0.0, 0.2229], ["C", 0.6667, 0.1667, 0.2229], ["C", 0.8333, 0.5, 0.2229], ["C", 0.0, 0.8333, 0.2229], ["C", 0.0, 0.3333, 0.2229], ["H", 0.1667, 0.6667, 0.2452], ["H", 0.3333, 0.0, 0.2452], ["H", 0.1667, 0.1667, 0.2452], ["H", 0.3333, 0.5, 0.2452], ["H", 0.5, 0.8333, 0.2452], ["H", 0.5, 0.3333, 0.2452], ["H", 0.6667, 0.6667, 0.2452], ["H", 0.8333, 0.0, 0.2452], ["H", 0.6667, 0.1667, 0.2452], ["H", 0.8333, 0.5, 0.2452], ["H", 0.0, 0.8333, 0.2452], ["H", 0.0, 0.3333, 0.2452], ["O", 0.2476, 0.7771, 0.7821], ["N", 0.5873, 0.3115, 0.7508], ["Ba", 0.488, 0.2134, 0.6963], ["O", 0.022, 0.0463, 0.9152], ["Zr", 0.041, 0.6084, 0.7773], ["O", 0.253, 0.0667, 0.6605], ["O", 0.3628, 0.6582, 0.9659], ["O", 0.666, 0.356, 0.8449], ["O", 0.8995, 0.9496, 0.8076], ["O", 0.0471, 0.25, 0.7413], ["O", 0.952, 0.3114, 0.8425], ["O", 0.78, 0.0865, 0.771], ["Zr", 0.696, 0.5182, 0.762], ["N", 0.3532, 0.1714, 0.608], ["N", 0.8531, 0.7061, 0.9577], ["Ba", 0.8297, 0.2899, 0.7406], ["O", 0.183, 0.5327, 0.6538], ["Ba", 0.4301, 0.1209, 0.8691], ["O", 0.8139, 0.6728, 0.606], ["Ba", 0.3787, 0.3723, 0.8221], ["N", 0.3686, 0.6115, 0.7219], ["O", 0.3459, 0.343, 0.7262], ["Zr", 0.529, 0.8111, 0.8638], ["O", 0.3257, 0.6617, 0.6056], ["O", 0.4183, 0.1167, 0.7994], ["O", 0.1924, 0.1677, 0.7783], ["O", 0.9923, 0.1169, 0.6594], ["O", 0.8223, 0.1531, 0.6055], ["O", 0.9977, 0.512, 0.6066], ["Ba", 0.767, 0.9097, 0.6311], ["O", 0.8895, 0.6871, 0.8267], ["O", 0.6678, 0.0152, 0.8675], ["O", 0.3203, 0.5712, 0.8482], ["Zr", 0.1763, 0.2489, 0.9276], ["Zr", 0.3232, 0.6983, 0.8132], ["Ba", 0.5811, 0.7925, 0.7573], ["O", 0.311, 0.0207, 0.7321], ["O", 0.0034, 0.6491, 0.6666], ["O", 0.4852, 0.768, 0.9042], ["Ba", 0.1229, 0.1193, 0.7039], ["Zr", 0.8651, 0.4922, 0.8363], ["O", 0.587, 0.1858, 0.9127], ["Zr", 0.2464, 0.4459, 0.7481], ["Ba", 0.9609, 0.079, 0.8631], ["O", 0.9121, 0.937, 0.7395], ["Ba", 0.8629, 0.7205, 0.7011], ["O", 0.098, 0.5821, 0.8201], ["O", 0.6381, 0.488, 0.6861], ["O", 0.6359, 0.6169, 0.733], ["O", 0.1276, 0.3545, 0.8975], ["Zr", 0.1669, 0.1508, 0.6326], ["O", 0.6734, 0.8549, 0.9647], ["Ba", 0.6874, 0.0197, 0.9248], ["O", 0.3111, 0.1722, 0.9688], ["Zr", 0.7409, 0.7557, 0.8209], ["O", 0.9117, 0.6376, 0.7495], ["Zr", 0.0352, 0.8962, 0.9431], ["Zr", 0.3989, 0.0354, 0.634], ["O", 0.3755, 0.8566, 0.8436], ["N", 0.0127, 0.0066, 0.6073], ["O", 0.5208, 0.6586, 0.6617], ["O", 0.2146, 0.1442, 0.8486], ["Ba", 0.6609, 0.123, 0.815], ["O", 0.5595, 0.7993, 0.8145], ["O", 0.6269, 0.5871, 0.7946], ["Ba", 0.6497, 0.4471, 0.6349], ["O", 0.3253, 0.5414, 0.7854], ["O", 0.8411, 0.4446, 0.7921], ["O", 0.625, 0.3232, 0.9647], ["O", 0.1652, 0.8487, 0.9672], ["O", 0.3183, 0.8433, 0.6559], ["Zr", 0.4693, 0.5221, 0.6979], ["O", 0.5065, 0.9879, 0.6038], ["Ba", 0.9253, 0.3102, 0.6466], ["Zr", 0.9648, 0.0746, 0.769], ["O", 0.1848, 0.84, 0.6056], ["O", 0.4892, 0.0111, 0.9643], ["O", 0.3337, 0.372, 0.6638], ["O", 0.374, 0.2962, 0.9188], ["Zr", 0.1102, 0.4627, 0.8634], ["O", 0.1827, 0.3374, 0.6078], ["O", 0.0108, 0.0263, 0.9685], ["O", 0.1769, 0.3359, 0.9649], ["N", 0.0033, 0.4974, 0.9596], ["Zr", 0.3536, 0.5309, 0.6367], ["O", 0.0873, 0.5136, 0.7482], ["O", 0.5855, 0.1801, 0.6517], ["O", 0.99, 0.5472, 0.8751], ["Ba", 0.8143, 0.4543, 0.9254], ["Zr", 0.1419, 0.6843, 0.6365], ["Ba", 0.1559, 0.9375, 0.8172], ["O", 0.6909, 0.7562, 0.8602], ["Ba", 0.2357, 0.7478, 0.7064], ["O", 0.4932, 0.519, 0.605], ["Zr", 0.4287, 0.1398, 0.9393], ["Ba", 0.2272, 0.7039, 0.93], ["O", 0.2507, 0.977, 0.92], ["Zr", 0.376, 0.1645, 0.7624], ["Ba", 0.5457, 0.6144, 0.9378]]}, "structure_after_r2scan": {"lattice_angstrom": [[9.228, 5.328, 0.0], [-9.228, 5.328, 0.0], [0.0, 0.0, 48.003]], "sites_fractional": [["Si", 0.0018, 0.5002, 0.5727], ["Si", 0.1699, 0.8348, 0.572], ["Si", 0.0099, 0.0015, 0.573], ["Si", 0.1697, 0.3317, 0.5732], ["Si", 0.3296, 0.6633, 0.5718], ["Si", 0.3375, 0.1654, 0.5734], ["Si", 0.4979, 0.5047, 0.5714], ["Si", 0.6668, 0.8335, 0.5621], ["Si", 0.4994, 0.9975, 0.5706], ["Si", 0.6673, 0.3332, 0.5631], ["Si", 0.8349, 0.6724, 0.5732], ["Si", 0.8344, 0.1658, 0.5727], ["C", 0.1661, 0.6661, 0.5582], ["C", 0.3352, 0.0001, 0.5577], ["C", 0.172, 0.169, 0.5584], ["C", 0.3317, 0.4993, 0.558], ["C", 0.4977, 0.8306, 0.5573], ["C", 0.5011, 0.3369, 0.5584], ["C", 0.6672, 0.6663, 0.5573], ["C", 0.8364, 0.0005, 0.5583], ["C", 0.6678, 0.1656, 0.5577], ["C", 0.8351, 0.5024, 0.5588], ["C", 0.0021, 0.8325, 0.5585], ["C", 0.0014, 0.3326, 0.5595], ["Si", 0.1664, 0.666, 0.5191], ["Si", 0.3325, 0.9999, 0.519], ["Si", 0.1678, 0.1667, 0.5194], ["Si", 0.332, 0.4992, 0.5189], ["Si", 0.4979, 0.8319, 0.5177], ["Si", 0.4986, 0.3334, 0.5182], ["Si", 0.6668, 0.6661, 0.5178], ["Si", 0.8354, 0.0008, 0.5183], ["Si", 0.6668, 0.1662, 0.5179], ["Si", 0.8349, 0.5015, 0.5184], ["Si", 0.0009, 0.8334, 0.5194], ["Si", 0.0011, 0.3334, 0.5196], ["C", 0.1667, 0.5, 0.5054], ["C", 0.3333, 0.8333, 0.5054], ["C", 0.1667, 1.0, 0.5054], ["C", 0.3333, 0.3333, 0.5054], ["C", 0.5, 0.6667, 0.5054], ["C", 0.5, 0.1667, 0.5054], ["C", 0.6667, 0.5, 0.5054], ["C", 0.8333, 0.8333, 0.5054], ["C", 0.6667, 1.0, 0.5054], ["C", 0.8333, 0.3333, 0.5054], ["C", 0.0, 0.6667, 0.5054], ["C", 0.0, 0.1667, 0.5054], ["Si", 0.1667, 0.5, 0.466], ["Si", 0.3333, 0.8333, 0.466], ["Si", 0.1667, 1.0, 0.466], ["Si", 0.3333, 0.3333, 0.466], ["Si", 0.5, 0.6667, 0.466], ["Si", 0.5, 0.1667, 0.466], ["Si", 0.6667, 0.5, 0.466], ["Si", 0.8333, 0.8333, 0.466], ["Si", 0.6667, 1.0, 0.466], ["Si", 0.8333, 0.3333, 0.466], ["Si", 0.0, 0.6667, 0.466], ["Si", 0.0, 0.1667, 0.466], ["C", 0.1667, 0.6667, 0.4528], ["C", 0.3333, 0.0, 0.4528], ["C", 0.1667, 0.1667, 0.4528], ["C", 0.3333, 0.5, 0.4528], ["C", 0.5, 0.8333, 0.4528], ["C", 0.5, 0.3333, 0.4528], ["C", 0.6667, 0.6667, 0.4528], ["C", 0.8333, 0.0, 0.4528], ["C", 0.6667, 0.1667, 0.4528], ["C", 0.8333, 0.5, 0.4528], ["C", 0.0, 0.8333, 0.4528], ["C", 0.0, 0.3333, 0.4528], ["Si", 0.1667, 0.6667, 0.4135], ["Si", 0.3333, 0.0, 0.4135], ["Si", 0.1667, 0.1667, 0.4135], ["Si", 0.3333, 0.5, 0.4135], ["Si", 0.5, 0.8333, 0.4135], ["Si", 0.5, 0.3333, 0.4135], ["Si", 0.6667, 0.6667, 0.4135], ["Si", 0.8333, 0.0, 0.4135], ["Si", 0.6667, 0.1667, 0.4135], ["Si", 0.8333, 0.5, 0.4135], ["Si", 0.0, 0.8333, 0.4135], ["Si", 0.0, 0.3333, 0.4135], ["C", 1.0, 0.5, 0.4005], ["C", 0.1667, 0.8333, 0.4005], ["C", 0.0, 0.0, 0.4005], ["C", 0.1667, 0.3333, 0.4005], ["C", 0.3333, 0.6667, 0.4005], ["C", 0.3333, 0.1667, 0.4005], ["C", 0.5, 0.5, 0.4005], ["C", 0.6667, 0.8333, 0.4005], ["C", 0.5, 1.0, 0.4005], ["C", 0.6667, 0.3333, 0.4005], ["C", 0.8333, 0.6667, 0.4005], ["C", 0.8333, 0.1667, 0.4005], ["Si", 1.0, 0.5, 0.3611], ["Si", 0.1667, 0.8333, 0.3611], ["Si", 0.0, 0.0, 0.3611], ["Si", 0.1667, 0.3333, 0.3611], ["Si", 0.3333, 0.6667, 0.3611], ["Si", 0.3333, 0.1667, 0.3611], ["Si", 0.5, 0.5, 0.3611], ["Si", 0.6667, 0.8333, 0.3611], ["Si", 0.5, 1.0, 0.3611], ["Si", 0.6667, 0.3333, 0.3611], ["Si", 0.8333, 0.6667, 0.3611], ["Si", 0.8333, 0.1667, 0.3611], ["C", 0.1667, 0.6667, 0.3479], ["C", 0.3333, 0.0, 0.3479], ["C", 0.1667, 0.1667, 0.3479], ["C", 0.3333, 0.5, 0.3479], ["C", 0.5, 0.8333, 0.3479], ["C", 0.5, 0.3333, 0.3479], ["C", 0.6667, 0.6667, 0.3479], ["C", 0.8333, 0.0, 0.3479], ["C", 0.6667, 0.1667, 0.3479], ["C", 0.8333, 0.5, 0.3479], ["C", 0.0, 0.8333, 0.3479], ["C", 0.0, 0.3333, 0.3479], ["H", 0.1667, 0.6667, 0.3257], ["H", 0.3333, 0.0, 0.3257], ["H", 0.1667, 0.1667, 0.3257], ["H", 0.3333, 0.5, 0.3257], ["H", 0.5, 0.8333, 0.3257], ["H", 0.5, 0.3333, 0.3257], ["H", 0.6667, 0.6667, 0.3257], ["H", 0.8333, 0.0, 0.3257], ["H", 0.6667, 0.1667, 0.3257], ["H", 0.8333, 0.5, 0.3257], ["H", 0.0, 0.8333, 0.3257], ["H", 0.0, 0.3333, 0.3257], ["Si", 0.9966, 0.4959, 0.9944], ["Si", 0.1663, 0.8309, 0.0008], ["Si", 0.002, 0.004, 0.0016], ["Si", 0.1678, 0.3317, 0.999], ["Si", 0.3363, 0.6666, 0.9991], ["Si", 0.3237, 0.1619, 0.0015], ["Si", 0.4981, 0.4986, 0.0086], ["Si", 0.6633, 0.8364, 0.9981], ["Si", 0.4959, 0.9981, 0.9988], ["Si", 0.6618, 0.3352, 0.9976], ["Si", 0.8376, 0.6695, 0.9944], ["Si", 0.8345, 0.1704, 0.0062], ["C", 0.1659, 0.663, 0.0119], ["C", 0.3329, 0.9998, 0.0137], ["C", 0.1642, 0.1684, 0.0148], ["C", 0.3308, 0.4983, 0.0138], ["C", 0.4997, 0.8352, 0.0129], ["C", 0.496, 0.3301, 0.0136], ["C", 0.6677, 0.6681, 0.0109], ["C", 0.8314, 0.0002, 0.013], ["C", 0.6646, 0.1683, 0.0119], ["C", 0.8311, 0.5006, 0.0103], ["C", 0.998, 0.8333, 0.0127], ["C", 0.0029, 0.3353, 0.0124], ["Si", 0.1661, 0.6658, 0.0513], ["Si", 0.3328, 0.9989, 0.0524], ["Si", 0.1661, 0.1668, 0.053], ["Si", 0.3318, 0.4993, 0.0532], ["Si", 0.4992, 0.8339, 0.0519], ["Si", 0.4996, 0.3324, 0.0532], ["Si", 0.6678, 0.6673, 0.0522], ["Si", 0.8326, 0.9999, 0.0528], ["Si", 0.6663, 0.1673, 0.0524], ["Si", 0.8338, 0.5011, 0.0504], ["Si", 0.9995, 0.8322, 0.0519], ["Si", 0.001, 0.3342, 0.0523], ["C", 0.1667, 0.5, 0.0655], ["C", 0.3333, 0.8333, 0.0655], ["C", 0.1667, 1.0, 0.0655], ["C", 0.3333, 0.3333, 0.0655], ["C", 0.5, 0.6667, 0.0655], ["C", 0.5, 0.1667, 0.0655], ["C", 0.6667, 0.5, 0.0655], ["C", 0.8333, 0.8333, 0.0655], ["C", 0.6667, 1.0, 0.0655], ["C", 0.8333, 0.3333, 0.0655], ["C", 0.0, 0.6667, 0.0655], ["C", 0.0, 0.1667, 0.0655], ["Si", 0.1667, 0.5, 0.1049], ["Si", 0.3333, 0.8333, 0.1049], ["Si", 0.1667, 1.0, 0.1049], ["Si", 0.3333, 0.3333, 0.1049], ["Si", 0.5, 0.6667, 0.1049], ["Si", 0.5, 0.1667, 0.1049], ["Si", 0.6667, 0.5, 0.1049], ["Si", 0.8333, 0.8333, 0.1049], ["Si", 0.6667, 1.0, 0.1049], ["Si", 0.8333, 0.3333, 0.1049], ["Si", 0.0, 0.6667, 0.1049], ["Si", 0.0, 0.1667, 0.1049], ["C", 0.1667, 0.6667, 0.118], ["C", 0.3333, 0.0, 0.118], ["C", 0.1667, 0.1667, 0.118], ["C", 0.3333, 0.5, 0.118], ["C", 0.5, 0.8333, 0.118], ["C", 0.5, 0.3333, 0.118], ["C", 0.6667, 0.6667, 0.118], ["C", 0.8333, 0.0, 0.118], ["C", 0.6667, 0.1667, 0.118], ["C", 0.8333, 0.5, 0.118], ["C", 0.0, 0.8333, 0.118], ["C", 0.0, 0.3333, 0.118], ["Si", 0.1667, 0.6667, 0.1574], ["Si", 0.3333, 0.0, 0.1574], ["Si", 0.1667, 0.1667, 0.1574], ["Si", 0.3333, 0.5, 0.1574], ["Si", 0.5, 0.8333, 0.1574], ["Si", 0.5, 0.3333, 0.1574], ["Si", 0.6667, 0.6667, 0.1574], ["Si", 0.8333, 0.0, 0.1574], ["Si", 0.6667, 0.1667, 0.1574], ["Si", 0.8333, 0.5, 0.1574], ["Si", 0.0, 0.8333, 0.1574], ["Si", 0.0, 0.3333, 0.1574], ["C", 1.0, 0.5, 0.1704], ["C", 0.1667, 0.8333, 0.1704], ["C", 0.0, 0.0, 0.1704], ["C", 0.1667, 0.3333, 0.1704], ["C", 0.3333, 0.6667, 0.1704], ["C", 0.3333, 0.1667, 0.1704], ["C", 0.5, 0.5, 0.1704], ["C", 0.6667, 0.8333, 0.1704], ["C", 0.5, 1.0, 0.1704], ["C", 0.6667, 0.3333, 0.1704], ["C", 0.8333, 0.6667, 0.1704], ["C", 0.8333, 0.1667, 0.1704], ["Si", 1.0, 0.5, 0.2098], ["Si", 0.1667, 0.8333, 0.2098], ["Si", 0.0, 0.0, 0.2098], ["Si", 0.1667, 0.3333, 0.2098], ["Si", 0.3333, 0.6667, 0.2098], ["Si", 0.3333, 0.1667, 0.2098], ["Si", 0.5, 0.5, 0.2098], ["Si", 0.6667, 0.8333, 0.2098], ["Si", 0.5, 1.0, 0.2098], ["Si", 0.6667, 0.3333, 0.2098], ["Si", 0.8333, 0.6667, 0.2098], ["Si", 0.8333, 0.1667, 0.2098], ["C", 0.1667, 0.6667, 0.2229], ["C", 0.3333, 0.0, 0.2229], ["C", 0.1667, 0.1667, 0.2229], ["C", 0.3333, 0.5, 0.2229], ["C", 0.5, 0.8333, 0.2229], ["C", 0.5, 0.3333, 0.2229], ["C", 0.6667, 0.6667, 0.2229], ["C", 0.8333, 0.0, 0.2229], ["C", 0.6667, 0.1667, 0.2229], ["C", 0.8333, 0.5, 0.2229], ["C", 0.0, 0.8333, 0.2229], ["C", 0.0, 0.3333, 0.2229], ["H", 0.1667, 0.6667, 0.2452], ["H", 0.3333, 0.0, 0.2452], ["H", 0.1667, 0.1667, 0.2452], ["H", 0.3333, 0.5, 0.2452], ["H", 0.5, 0.8333, 0.2452], ["H", 0.5, 0.3333, 0.2452], ["H", 0.6667, 0.6667, 0.2452], ["H", 0.8333, 0.0, 0.2452], ["H", 0.6667, 0.1667, 0.2452], ["H", 0.8333, 0.5, 0.2452], ["H", 0.0, 0.8333, 0.2452], ["H", 0.0, 0.3333, 0.2452], ["O", 0.2374, 0.7099, 0.7828], ["N", 0.5711, 0.2395, 0.7538], ["Ba", 0.4841, 0.1715, 0.6986], ["O", 0.022, 0.0144, 0.9151], ["Zr", 0.0342, 0.5388, 0.7776], ["O", 0.2543, 0.0605, 0.66], ["O", 0.3592, 0.6544, 0.9665], ["O", 0.6546, 0.2912, 0.8449], ["O", 0.8892, 0.8819, 0.8083], ["O", 0.0394, 0.1852, 0.7427], ["O", 0.943, 0.2556, 0.8453], ["O", 0.7752, 0.0242, 0.7719], ["Zr", 0.6863, 0.4481, 0.7656], ["N", 0.3584, 0.1717, 0.6082], ["N", 0.8482, 0.6941, 0.9586], ["Ba", 0.8202, 0.2193, 0.7399], ["O", 0.1867, 0.5304, 0.6542], ["Ba", 0.4261, 0.0628, 0.8693], ["O", 0.8148, 0.6701, 0.6061], ["Ba", 0.3629, 0.3054, 0.8219], ["N", 0.3628, 0.5614, 0.723], ["O", 0.3275, 0.2894, 0.7209], ["Zr", 0.5221, 0.7626, 0.8648], ["O", 0.3251, 0.6598, 0.6056], ["O", 0.4017, 0.031, 0.8011], ["O", 0.1879, 0.1013, 0.7784], ["O", 0.9952, 0.1069, 0.6603], ["O", 0.821, 0.1499, 0.6057], ["O", 0.9961, 0.5063, 0.6065], ["Ba", 0.7804, 0.9008, 0.6311], ["O", 0.8739, 0.623, 0.831], ["O", 0.6518, 0.9682, 0.8679], ["O", 0.3091, 0.5044, 0.8487], ["Zr", 0.1736, 0.2189, 0.9307], ["Zr", 0.3142, 0.6332, 0.8144], ["Ba", 0.5754, 0.7237, 0.7597], ["O", 0.3007, 0.954, 0.7315], ["O", 0.9936, 0.625, 0.6656], ["O", 0.4732, 0.7303, 0.9052], ["Ba", 0.1055, 0.0567, 0.7037], ["Zr", 0.8555, 0.4287, 0.8376], ["O", 0.5903, 0.1697, 0.9128], ["Zr", 0.2384, 0.3869, 0.7473], ["Ba", 0.9545, 0.0246, 0.8637], ["O", 0.9, 0.8725, 0.7406], ["Ba", 0.8479, 0.6603, 0.7053], ["O", 0.0881, 0.5211, 0.8212], ["O", 0.6219, 0.4455, 0.6848], ["O", 0.6236, 0.5423, 0.7367], ["O", 0.1186, 0.3152, 0.9007], ["Zr", 0.1738, 0.1529, 0.6333], ["O", 0.6702, 0.8432, 0.965], ["Ba", 0.6862, 0.9997, 0.9244], ["O", 0.3042, 0.1551, 0.9683], ["Zr", 0.7306, 0.694, 0.8236], ["O", 0.9006, 0.5714, 0.752], ["Zr", 0.0289, 0.8756, 0.9441], ["Zr", 0.3955, 0.0254, 0.6335], ["O", 0.3574, 0.7877, 0.8453], ["N", 0.0189, 0.0095, 0.6073], ["O", 0.5168, 0.6378, 0.6632], ["O", 0.2036, 0.077, 0.8488], ["Ba", 0.653, 0.0682, 0.8144], ["O", 0.5484, 0.7359, 0.8167], ["O", 0.6177, 0.5218, 0.7976], ["Ba", 0.6459, 0.428, 0.6336], ["O", 0.3138, 0.4764, 0.7854], ["O", 0.8327, 0.3803, 0.7936], ["O", 0.6215, 0.3197, 0.9648], ["O", 0.1652, 0.8348, 0.9672], ["O", 0.3124, 0.8341, 0.6563], ["Zr", 0.453, 0.4755, 0.6957], ["O", 0.506, 0.9837, 0.6035], ["Ba", 0.9291, 0.3031, 0.6468], ["Zr", 0.9585, 0.0102, 0.7701], ["O", 0.1847, 0.8373, 0.6058], ["O", 0.4942, 0.0069, 0.965], ["O", 0.3229, 0.3573, 0.6603], ["O", 0.3737, 0.283, 0.9203], ["Zr", 0.1026, 0.4114, 0.8652], ["O", 0.1838, 0.3372, 0.6077], ["O", 0.0111, 0.0206, 0.9677], ["O", 0.1841, 0.3325, 0.9654], ["N", 0.9928, 0.4776, 0.9601], ["Zr", 0.3566, 0.5288, 0.6359], ["O", 0.0744, 0.4457, 0.747], ["O", 0.5812, 0.1636, 0.6519], ["O", 0.9813, 0.4967, 0.8761], ["Ba", 0.808, 0.4383, 0.9248], ["Zr", 0.1384, 0.6767, 0.636], ["Ba", 0.1412, 0.8597, 0.8202], ["O", 0.6914, 0.7165, 0.863], ["Ba", 0.2362, 0.7, 0.7055], ["O", 0.4975, 0.5188, 0.6049], ["Zr", 0.4315, 0.1281, 0.9389], ["Ba", 0.2172, 0.677, 0.9295], ["O", 0.2619, 0.9617, 0.9197], ["Zr", 0.3625, 0.0819, 0.7645], ["Ba", 0.5341, 0.5893, 0.9396]]}, "definitions": "The barrier for holes is the channel's valence edge less the insulator's, and that for electrons is the insulator's conduction edge less the channel's. By our own rule, the glass's valence edge passes over one filled level for every 20 anions, which in oxides usually puts it 0.2 to 0.7 eV under the highest, and with nitrogen can put it further. Its conduction edge passes over up to as many empty levels that are spread over fewer than ten atoms.", "run_times": ["r²SCAN and HSE06 on the channel's crystal (8 atoms): 8 s on 16 vCPUs (Intel Xeon).", "melt, quench and vibrations of the glass with PET-MAD, 6 runs (97 atoms): 1,529 to 1,583 s each on 4 vCPUs (AMD EPYC).", "r²SCAN relaxation of the glass in the DFT code, 6 runs (97 atoms): 245 to 844 s each on 16 vCPUs (AMD EPYC, Intel Xeon).", "levels of the glass in the DFT code, once with HSE06 and twice with dielectric-dependent PBE0, 6 runs (97 atoms): 289 to 445 s each on 16 vCPUs (AMD EPYC).", "melt and quench of the insulator on the channel with PET-MAD, 10 runs (267 atoms): 1,017 to 1,585 s each on 16 vCPUs (AMD EPYC).", "r²SCAN relaxation of the stack in the DFT code, 10 runs (363 atoms): 269 to 613 s each on 16 vCPUs (AMD EPYC, Intel Xeon)."]}